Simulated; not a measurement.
{"formula": "Ag4Au8Ga", "space_group": "Pmm2", "property": "orbital make-up of the electronic states", "method": {"name": "r²SCAN, with Löwdin's projections of the states", "program": "our DFT code", "known_error": "In our tests on 61 crystals, our DFT code and VASP agreed within 0.05 eV on a centre and 1 point on a share nine times in ten, but another choice of orbitals often changes a share by 10 to 60% of itself, and typically moves a centre by 0.1 eV, or by 0.3 for an early metal's d and 0.7 for a metal's p."}, "notes": ["Our DFT code projects the states on free atoms' orbitals, made orthogonal by Löwdin's method, and our own script averages over energy, so counts and shares are approximate.", "A shell's centre is the mean energy of the middle 80% of its filled states, over all its element's atoms, and its marks are the means around their 10% and 90% points. Its count includes its share of the bonds, so a formally empty shell has one too.", "Energies are from the Fermi level, and states are counted down to −12 eV, or −17 for Ga 4s and Ga 4p. A shell may have gaps between its marks, so its centre is a mean and needn't be a level. Weight in a distant band can pull a mark far out, and the centre too.", "Densities of states are of both spins, and are converged to about 5%, except beside narrow peaks and in dips. Those at the Fermi level are averaged over about 0.1 eV, so beside a steep edge they take in its tail.", "These states are calculated without spin–orbit coupling, which would split Au 5d."], "caution": "Some of these results are doubtful; see the notes after them.", "structure": {"cell": {"a": 4.045, "b": 4.054, "c": 14.597}, "sites": [["Ag", "1a", 0, 0, 0], ["Ag", "1b", 0, 0.5, 0.4324], ["Ag", "1c", 0.5, 0, 0.1436], ["Ag", "1d", 0.5, 0.5, 0.5842], ["Au", "1a", 0, 0, 0.2886], ["Au", "1a", 0, 0, 0.5712], ["Au", "1b", 0, 0.5, 0.1428], ["Au", "1b", 0, 0.5, 0.8502], ["Au", "1c", 0.5, 0, 0.4334], ["Au", "1c", 0.5, 0, 0.8505], ["Au", "1d", 0.5, 0.5, 0.287], ["Au", "1d", 0.5, 0.5, 1.0002], ["Ga", "1a", 0, 0, 0.7369]], "relaxed_in": "r²SCAN", "starting_structure": "a calculated one from the Alexandria database"}, "values": {"filled_shells": {"Ag 4d": {"electrons_per_atom": 9.9, "centre_eV": -4.52, "lower_mark_eV": -6.2, "upper_mark_eV": -2.9}, "Au 5d": {"electrons_per_atom": 9.7, "centre_eV": -4.44, "lower_mark_eV": -6.3, "upper_mark_eV": -2.6}, "Ga 4s": {"electrons_per_atom": 1.5, "centre_eV": -6.26, "lower_mark_eV": -8.9, "upper_mark_eV": -1.3}, "Ga 4p": {"electrons_per_atom": 2.2, "centre_eV": -3.43, "lower_mark_eV": -6.8, "upper_mark_eV": -0.5}}, "states_at_the_fermi_level_per_eV_per_atom": 0.25, "mean_states_per_eV_per_atom_in_ranges_from_the_fermi_level": {"−1.5 to 0 eV": 0.26, "−0.3 to 0 eV": 0.25, "0 to 0.3 eV": 0.26, "0 to 1.5 eV": 0.29}, "shares_at_the_fermi_level_percent": {"Au 5d": 19, "Ga 4p": 15, "Ag 4d": 5, "Ga 4s": 3, "the rest": 59}, "states_at_the_fermi_level_per_eV_per_atom_of_its_element": {"Ag 4d": 0.04, "Au 5d": 0.076, "Ga 4s": 0.093, "Ga 4p": 0.47}}, "ground_state": {"method": "r²SCAN", "program": "our DFT code", "energy_above_hull_meV_per_atom": 53, "magnetic_order": "none"}, "notes_on_the_results": {"notes": ["Within 1.5 eV of the Fermi level the density of states, per eV and atom and averaged over about 0.1 eV, is highest (0.33) at +1.15 eV. Within 1.5 eV of the Fermi level it is lowest (0.22) at −1.45 eV.", "The rest of the states lies in shells that aren't named, such as most elements' outer s, or in no orbital, as between the atoms. At the Fermi level it is so large that the named shells are a poor description. Most metals' empty p shells aren't projected on, so their neighbours' counts and shares take in part of that weight."]}, "run_times": {"this_property": ["Our DFT code, r²SCAN single point with density of states (13 atoms, 243 k-points, 1,280-point k-mesh for the density of states): 1.9 min on 16 vCPUs (Intel Xeon)."]}}